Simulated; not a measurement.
{"material": "amorphous Y₇₉Al₂₁ oxynitride with 7% N", "nominal_atomic_percent": {"Al": 8.57, "N": 4.14, "O": 55.03, "Y": 32.25}, "how_its_cells_were_made": "The learned potential PET-MAD-S 1.6 cooled 6 melts of about 98 atoms (starting temperature 3600 to 4100 K) at 78 to 91 K/ps, with its pressure corrected to DFT's, to 45% of their starting temperature, and then to 300 K in a few ps. VASP, in r²SCAN+rVV10 without spin, then relaxed each glass's atoms and volume at 0 K. Springs kept the hot anions from pairing. So fast a quench leaves more disorder than a real glass has, and the composition may really crystallise or unmix.", "cell": "Number 5 of 6. One cell's values scatter about the glass's.", "atoms_in_the_cell": {"Al": 8, "N": 4, "O": 54, "Y": 32}, "structure": {"method": "A learned potential's quench, last relaxed in r²SCAN+rVV10 by our DFT code.", "cubic_cell_side_angstrom": 11.167, "positions_angstrom": {"Al": [[8.52, 10.64, 2.59], [9.55, 8.31, 7.7], [3.24, 5.25, 9.17], [4.75, 8.05, 3.88], [9.68, 6.17, 5.15], [2.18, 8.76, 5.43], [3.95, 8.02, 0.79], [9.26, 3.95, 7.27]], "N": [[7.95, 7.69, 8.22], [9.73, 3.04, 2.79], [2.83, 10.34, 9.11], [10.6, 6.52, 3.63]], "O": [[7.95, 6.46, 5.22], [6.88, 1.51, 8.98], [8.57, 8.96, 3.05], [4.61, 4.2, 2.0], [0.03, 8.08, 0.95], [0.82, 9.37, 4.52], [6.74, 2.76, 0.52], [1.2, 1.81, 7.76], [1.78, 4.25, 10.12], [3.18, 9.53, 1.0], [5.96, 10.66, 10.9], [1.08, 2.02, 4.04], [0.18, 11.13, 9.79], [2.32, 4.65, 4.88], [6.94, 2.92, 4.24], [9.85, 9.91, 6.96], [10.4, 4.67, 8.44], [9.16, 2.22, 6.94], [4.05, 1.1, 2.35], [9.46, 10.97, 1.13], [7.25, 5.16, 10.52], [2.21, 7.72, 6.85], [3.72, 1.43, 10.78], [4.51, 2.57, 7.97], [1.1, 1.96, 0.43], [10.03, 5.54, 0.33], [4.96, 6.26, 3.85], [1.33, 10.83, 2.22], [10.31, 7.3, 6.4], [10.66, 7.83, 9.03], [8.46, 10.4, 9.58], [9.51, 0.14, 3.91], [5.48, 4.68, 5.92], [2.21, 6.74, 9.55], [7.05, 0.38, 2.24], [9.86, 4.44, 5.62], [2.91, 7.75, 4.13], [2.46, 4.85, 7.57], [8.41, 7.94, 11.11], [4.07, 1.64, 5.35], [7.67, 4.53, 7.83], [2.81, 10.32, 5.99], [4.58, 6.25, 8.12], [2.73, 6.91, 1.35], [1.54, 4.51, 1.86], [4.93, 7.66, 10.57], [9.41, 2.44, 10.63], [6.84, 0.46, 6.11], [5.21, 8.06, 2.04], [5.45, 9.67, 8.15], [4.41, 4.59, 10.38], [4.65, 9.87, 3.88], [5.18, 7.99, 5.73], [7.52, 5.56, 2.07]], "Y": [[1.15, 10.83, 7.85], [2.61, 2.9, 6.56], [3.64, 8.33, 8.68], [11.01, 1.28, 2.12], [6.83, 8.88, 9.83], [0.75, 6.32, 7.84], [4.73, 0.49, 9.18], [3.12, 5.48, 3.02], [8.91, 6.15, 9.63], [1.0, 6.0, 0.23], [8.73, 3.89, 0.97], [3.72, 6.05, 6.03], [5.12, 10.24, 5.99], [2.1, 11.16, 11.1], [9.93, 9.16, 4.81], [0.19, 2.61, 9.67], [8.31, 0.36, 7.7], [6.6, 6.51, 7.03], [10.14, 9.46, 10.68], [6.2, 3.56, 9.43], [6.73, 5.14, 4.07], [2.64, 0.52, 3.96], [0.26, 4.24, 3.69], [9.22, 7.13, 1.91], [5.84, 2.51, 6.23], [5.15, 10.43, 1.78], [1.44, 8.67, 2.44], [7.8, 0.86, 11.02], [2.99, 3.21, 0.51], [5.76, 5.79, 0.71], [8.96, 2.14, 4.64], [5.79, 2.33, 2.43]]}}, "density": {"method": "The volume that VASP's r²SCAN+rVV10 gave after the learned potential's quench.", "known_error": "It was 4% from the measured density (root mean square) in 45 oxide glasses and dense films.", "g_per_cm3": 4.75}, "thermal_conductivity": {"method": "Calculated by the harmonic theory of Allen and Feldman, in r²SCAN+rVV10 without spin, by our plane-wave PAW DFT code. That relaxed the cell's atoms again at its volume, to 0.003 eV/Å, and found its force constants by perturbation theory, at 500 eV and Γ. They were interpolated to 4×4×4 wavevectors, with the long-ranged forces of the Born charges. A mode's diffusivity sums its couplings to the others by the heat flux, and we gave that sum's delta function a Gaussian's standard deviation of 1.1 meV, which is four spacings of the lower half of the modes. The modes have Bose–Einstein statistics, and the structure is frozen at every temperature. Anharmonicity, the long free paths of sound waves, any electrons' heat and a film's interfaces are left out.", "known_error": "It usually reads low, and it failed its check on films. For about 55 bulk oxide glasses at room temperature, it gave a median 0.8 of the measured value, and 0.65 to 1.1 for eight in ten. About a quarter of those were measured as diffusivities, which we multiplied by our own heat capacities. For 19 oxide and nitride films the median was 0.8 too, but that range was 0.5 to 1.6, and it predicted the changes between one laboratory's films no better than assuming none. In–Zn and In–Ga–Zn oxides read 0.45 to 0.75, and no oxide of Hf or Zr could be checked. Other temperatures are nearly unchecked, and the cold values can be much lower still, as Si₃N₄'s was at 100 K.", "at_300_k_w_per_m_k": 0.862, "along_x_y_and_z_at_300_k_w_per_m_k": [0.824, 0.925, 0.836], "by_temperature_w_per_m_k": {"100 K": 0.461, "150 K": 0.627, "200 K": 0.737, "250 K": 0.811, "300 K": 0.862, "400 K": 0.922, "500 K": 0.954, "600 K": 0.973}}, "dielectric_response": {"method": "Perturbation theory in r²SCAN+rVV10 by our DFT code, on a shifted 2×2×2 mesh, with the ions' part from the harmonic modes at Γ. One soft mode can dominate that part in a cell.", "known_error": "These weren't themselves checked against measurements. In 356 oxide cells both constants were a median 2% above those of a method in VASP, whose static constant erred by about 25% against measured oxides. That one was 1.6 to 1.8 times too high for five of nine films with much La or Zr, and only 0.4 to 0.6 of the four highest measured constants, those of Nb₂O₅, SrTa₂O₆, LaLuO₃ and a bismuth borate.", "electronic_dielectric_constant": 3.86, "static_dielectric_constant": 16.6, "mean_born_charges_e": {"Al": 2.61, "N": -2.86, "O": -2.34, "Y": 3.65}}, "run_times": ["r²SCAN+rVV10 relaxation, perturbation theory with a field and Allen–Feldman sums in our DFT code (98 atoms): 543 s on 16 vCPUs (AMD EPYC)."]}